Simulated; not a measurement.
{"formula": "BaAg2In2", "space_group": "I4/mmm", "property": "plasma frequency and Fermi velocity", "method": {"name": "r²SCAN", "program": "The DFT code and BoltzTraP2 26.3.1", "known_error": "In our tests on 28 metals, its plasma frequencies missed the measured ones by 13% in the median and were mostly too high, most of all in the magnets Fe and FeSn, at 1.7 and 2.6 times the measured."}, "notes": ["BoltzTraP2 interpolated the bands from 330 irreducible k-points. The sums over the Fermi surface are at 300 K, without spin–orbit coupling. The plasma frequency is Drude's, unscreened. All electrons are taken to have one mean free path λ, which isn't calculated. Correlations that make electrons heavier are left out."], "caution": "The crystal's structure or ground state is in some doubt; see the notes after the results.", "structure": {"cell": {"a": 5.107, "c": 10.478}, "sites": [["Ba", "2a", 0, 0, 0], ["Ag", "4d", 0, 0.5, 0.25], ["In", "4e", 0, 0, 0.3636]], "relaxed_in": "r²SCAN", "starting_structure": "a calculated one from the Alexandria database"}, "values": {"plasma_frequency_eV": 4.23, "rms_fermi_velocity_1e5_m_per_s": 6.6, "resistivity_times_mean_free_path_1e-16_ohm_m2": 20.8, "lowest_plasma_frequency_eV": 4.06, "highest_plasma_frequency_eV": 4.55, "resistivity_times_mean_free_path_along_best_axis_1e-16_ohm_m2": 20.8, "resistivity_times_mean_free_path_along_worst_axis_1e-16_ohm_m2": 20.8}, "ground_state": {"method": "r²SCAN", "program": "dft", "energy_above_hull_meV_per_atom": 36, "magnetic_order": "none"}, "notes_on_the_results": {"notes": ["The plasma frequency is 4.06 eV in the ab plane and 4.55 along c, with a root mean square of 4.23. On their own k-mesh, these sums have 0.43 states per eV and atom at the Fermi level.", "The remaining notes are on the crystal's structure and ground state.", "Another structure of this formula, one built by analogy with a form of BaAu₂In₂, in space group Pnma, lies 6 meV per atom below the crystal."]}, "run_times": {"this_property": ["r²SCAN single point with band energies, 2 runs (5 atoms, 400 k-points): 10 s (bands at 66 k-points) and 30 s (bands at 153 k-points) on 4 vCPUs.", "r²SCAN single point with band energies, 3 runs (5 atoms, 400 k-points): from 12 s (bands at 320 k-points) to 26 s (bands at 330 k-points) on 16 vCPUs (Intel Xeon), summing to 53 s.", "BoltzTraP2, band interpolation and Boltzmann transport, 3 runs (5 atoms, 4 bands): from 9 s (66 irreducible k-points) to 10 s (330 irreducible k-points) on 4 vCPUs (AMD EPYC), summing to 28 s.", "Together these used 19 vCPU-minutes."]}}